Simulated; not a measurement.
{"formula": "Pt2Bi2Te", "space_group": "P2_1/m", "property": "optical response and colour of a metal", "method": {"name": "r²SCAN+rVV10", "program": "dft", "known_error": "In our tests on 21 metals, its reflectance near 633 nm missed the measured one by 4 percentage points in the median, but by 19 to 28 in copper, TiN and AuAl₂, and in an earlier test by 38 in VN."}, "notes": ["The spectrum is that of independent particles, without local fields or spin–orbit coupling. The free electrons' damping isn't calculated, but taken as 0.1 eV. The transitions between bands are smeared by 0.1 eV, and their lifetimes, which would smooth peaks and dips, are left out.", "A reflectance is a flat surface's at normal incidence, and the colour is that of its mirror reflection in daylight. They and ε are means over polarisations. The film is free-standing and has that mean ε, and the sunlight is AM1.5G. The sphere is far smaller than the wavelength, and a value for a range is a mean over photon energy.", "The lowest plasmon is taken as the first energy at which ε₁ rises through zero with an ε₂ under 2, or under 5 if that zero is sharp. The strongest peak of energy loss can lie far higher. Over 8 eV ε₁ often grazes zero, so the plasmon can be many eV wide, and another zero could have counted. Its energy hasn't been tested against measurement."], "structure": {"cell": {"a": 5.326, "b": 4.081, "c": 11.889, "beta": 102.02}, "sites": [["Pt", "2e", 0.1677, 0.25, 0.0373], ["Pt", "2e", 0.8119, 0.25, 0.6204], ["Bi", "2e", 0.2794, 0.25, 0.5443], ["Bi", "2e", 0.4924, 0.25, 0.8815], ["Te", "2e", 1.0243, 0.25, 0.2377]], "relaxed_in": "r²SCAN+rVV10", "starting_structure": "a calculated one from the Alexandria database"}, "values": {"unscreened_plasma_energy_of_free_electrons_eV": 3.54, "least_unscreened_plasma_energy_over_polarisations_eV": 2.62, "polarisation_of_plasmon_and_onset": "in the direction in which the crystal conducts best", "lowest_plasmon_eV": 16.5, "interband_onset_eV": null, "reflectance_percent": {"450 nm": 56, "550 nm": 56, "633 nm": 59, "650 nm": 59}, "permittivity_at_633_nm": {"ε1": -2.0, "ε2": 24}, "interband_ε2": {"0.5 eV": 87, "0.75 eV": 62, "1 eV": 43, "1.25 eV": 29, "1.5 eV": 27, "2 eV": 23, "3 eV": 15, "5 eV": 7.0}, "plasmonic_quality_−ε1/ε2_at_633_nm": 0.08, "colour_CIELAB": {"L*": 80, "a*": 1, "b*": 1, "C*": 2}, "sunlight_absorbed_by_an_opaque_piece_percent": 38, "daylight_through_a_10_nm_film_percent": 21, "width_of_hyperbolic_range_eV": 0.0, "absorption_of_a_small_sphere_in_water_um2_per_um3": {"400 to 700 nm": 14, "700 to 1350 nm": 4.6}, "mean_interband_ε2_from_800_to_2500_nm": 46}, "ground_state": {"method": "r²SCAN+rVV10", "program": "dft", "energy_above_hull_meV_per_atom": 96, "magnetic_order": "none"}, "notes_on_the_results": {"notes": ["The free electrons' plasma energy is 3.54 eV (4.6 along b, 3.1 at 45° from c and 2.6 at 33° from a). The plasmon is given for light polarised in the direction in which the crystal conducts best. With the transitions between bands, the lowest plasmon lies at 16.50 eV, where that polarisation's ε₁ rises through zero and ε₂, with the free electrons' part, is 0.96.", "For light polarised in the direction in which the crystal conducts best, the ε₂ of the transitions between bands is already over 1 at 0.3 eV, the lowest energy that is looked at, so no onset is given. A clear window, in which it stays under 1 just above the plasmon, is looked for only where the plasmon lies under 5 eV.", "At 633 nm, by axis, ε is −7.9 + 22i at 24° from a, −3.2 + 22i along b and 5.2 + 28i at 12° from c. Depending on the polarisation, the reflectance runs from 56 to 63%, a contrast of 6 points by the unrounded values.", "The absorption of a small sphere of it in water has no strong, clear peak between 0.5 and 5 eV, but rises to 74 μm² per μm³ by 5 eV. The sphere's plasmon needs ε₁ near −3.5 and a small ε₂.", "From 0.56 eV to 2.49 eV, ε₁ is negative for one polarisation and positive for another, and that is the widest of several such stretches. But to count as hyperbolic it has to be larger in size than ε₂ in both, and no such range is 0.05 eV wide. Within that stretch it comes nearest at 1.39 eV, where ε is −13 + 33i nearly perpendicular to the bc plane and 8.4 + 26i at 7° from c."]}, "run_times": {"this_property": ["r²SCAN+rVV10 single point with independent-particle optics (10 atoms, 240 k-points, 120-point k-mesh for the optics, 174 bands, k·p interpolation between the k-points): 65 s on 16 vCPUs (Intel Xeon)."]}}